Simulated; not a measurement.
{"material": "amorphous SiO₂/largely crystalline HfO₂ with an oxide layer of Li, at 10.9×10¹⁴ cations/cm²", "family": "thinner and thicker dipole layers between amorphous silica and largely crystalline hafnia", "design": {"dopant": "Li", "codopant": null, "share": 50, "cations": 12}, "added_cations_1e14_per_cm2": {"Li": 10.88}, "method": "Learned potentials made this structure. NEP89 quenched the two films, and PET-MAD relaxed them, and then, with every mass set to 25 u, melted the middle of the stack at 5000 K, held it at 3200 K for 4.5 ps, cooled it to 1400 K in 9 ps and then to 100 K, and relaxed it. r²SCAN at 500 eV (PAW, Γ point, dipole correction) then relaxed it for up to 12 steps, towards 0.12 eV/Å. Atoms tagged 0 stayed where the potentials put them, and those tagged 2 moved as one body. The undoped stacks' and crystalline oxides' values were calculated beforehand in the DFT code, with the same PAW files. A threshold shift is the vacuum step of a blank, which is the same stack with a layer of HfO₂, less this stack's. The blank's layer has as many cations as this one. What HSE06 adds to the blank is taken from a blank with eight. No cell was tested for whether bonds still join the silica to the hafnia.", "check_against_measurements": "At this dose the method failed its check. With La, Al and Y, mean shifts from the blank were 0.37 V off, where predicting no shift gives 0.29, though the three came out in the measured order. From the stack with no layer, which wasn't the check's zero, they were 0.20 V off. The measured values were interpolated or scaled from other doses, and the other elements and quantities are unchecked at this one. No measured shift was compared for Li.", "limits": "There is no silicon channel, gate metal or fixed charge, and the layer was put at the interface by hand. The potentials have no explicit long-range electrostatics. PET-MAD's energies favour large dipoles more than r²SCAN's do, so it probably exaggerates differences between layers. The slab's free faces can set its gap. The melt's height is fixed by an assumed volume for each oxide, which the added thickness mostly repeats.", "note": "This is one small glass. Its step scatters from glass to glass by 0.6 to 1.2 V, depending on the layer, so only the mean of many is a prediction. A state's shares are as the DFT code divides it among the atoms, and another division would give other shares.", "zero_of_the_shifts": "The blank only adds HfO₂ to HfO₂, which should shift nothing, yet its vacuum step lies 0.41 ± 0.05 V from that of the stack with no layer, for an unknown cause. So the zero of these shifts is unsure by about that much, and those from the blank were mostly more negative than the measured ones.", "threshold_shift_of_all_cells_V": {"mean": -1.073, "standard_error": 0.085, "cells": 125, "mean_from_the_stack_with_no_layer": -0.671}, "r2SCAN": {"vacuum_step_hafnia_less_silica_eV": 0.59, "slab_gap_eV": 3.672, "highest_filled_state_shares": {"Si": 0.0, "O": 0.95, "Hf": 0.04, "Li": 0.0}, "lowest_empty_state_shares": {"Si": 0.26, "O": 0.67, "Hf": 0.01, "Li": 0.06}, "threshold_shift_V": -2.044, "largest_force_left_eV_per_angstrom": 0.202, "dopants": {"Li": {"effective_coordination_number": 3.23, "oxygen_bond_angstrom": 1.945, "share_of_its_oxygens_on_Si": 0.68, "share_of_its_oxygens_on_Hf": 0.55}}, "Si_O_Si_bridges": 38, "oxygens_on_one_Si": 20, "O_O_bonds": 0}, "structure_from_the_learned_potentials": {"cell_angstrom": [10.5, 10.5, 28.0], "elements": "Si O O O O Si O Si O O O O O O O O Si O O O O Si Si O Si Si Si Si O O O O O O O O O Si O O O Si Si O O O Si O Si Si Si Si O O Si O O O O O O O Si Si O O Si Si O Si O O O O O O O Hf O O O O O O Hf Hf Hf Hf Hf Hf Hf O O Hf Hf Hf Hf Hf Hf Hf Hf Hf Hf O O O O O Hf O O O Hf O O Hf O O O O O O O O O O O O O Hf O O Hf O O O O O Hf O O O O O O Li Li O Li O O Li O Li Li Li Li O Li Li Li Li", "tags": "000001100110010111111111100010001000000110111110011101001001010011111110221112121112121112222121111112212212211121221112221222122211222211122112111111111111111111", "positions_angstrom": [[9.438, 1.567, 7.405], [3.667, 6.087, 7.564], [10.252, 8.343, 5.784], [7.912, 2.169, 7.558], [0.241, 3.894, 8.686], [0.045, 8.912, 11.697], [9.439, 1.984, 15.546], [0.986, 3.529, 7.312], [6.335, 0.138, 7.319], [4.976, 2.814, 11.5], [5.374, 8.19, 11.76], [3.45, 8.221, 9.087], [4.907, 9.695, 5.427], [1.13, 2.003, 10.909], [9.073, 8.654, 8.284], [0.232, 2.944, 13.316], [2.076, 5.63, 11.619], [6.432, 1.773, 14.184], [1.443, 5.843, 10.093], [3.562, 5.792, 15.982], [3.493, 6.272, 11.908], [6.3, 7.104, 10.932], [7.079, 0.63, 13.305], [2.169, 3.989, 11.76], [0.017, 5.144, 9.687], [6.342, 1.71, 7.674], [2.511, 9.424, 8.497], [1.383, 8.343, 5.988], [9.346, 8.193, 15.192], [2.467, 2.821, 7.435], [5.47, 8.047, 7.368], [5.261, 2.635, 6.858], [7.481, 3.296, 10.726], [9.355, 0.16, 6.624], [1.267, 4.969, 6.638], [10.402, 2.577, 6.549], [9.43, 6.233, 9.024], [3.481, 10.419, 5.839], [10.253, 1.352, 8.799], [1.812, 10.339, 9.615], [5.448, 6.609, 9.561], [2.72, 5.62, 6.318], [3.564, 4.191, 15.532], [10.097, 4.305, 11.07], [5.914, 1.782, 9.25], [6.622, 5.756, 11.69], [0.677, 3.281, 11.848], [7.583, 8.795, 6.039], [6.082, 9.27, 6.504], [5.134, 8.679, 13.342], [3.674, 9.596, 18.459], [9.074, 7.712, 9.554], [2.229, 6.995, 5.554], [10.158, 10.415, 11.164], [9.071, 9.065, 6.695], [2.196, 9.582, 5.269], [1.884, 7.822, 14.647], [1.453, 8.596, 7.594], [3.56, 4.339, 5.651], [7.666, 7.819, 10.35], [3.37, 10.364, 7.479], [10.423, 8.06, 10.344], [4.518, 7.212, 8.376], [3.714, 2.834, 6.338], [8.965, 10.01, 16.93], [0.987, 6.042, 12.712], [2.116, 9.16, 13.75], [6.333, 2.205, 10.817], [4.032, 3.388, 16.917], [0.519, 0.754, 10.085], [6.38, 9.64, 13.641], [3.457, 1.497, 5.408], [0.224, 9.934, 20.705], [3.728, 2.16, 20.913], [7.607, 3.665, 16.836], [2.12, 3.333, 15.462], [2.338, 3.231, 19.002], [7.227, 0.688, 22.293], [5.514, 3.521, 19.13], [7.223, 9.933, 20.706], [3.52, 0.652, 17.896], [5.453, 5.932, 18.083], [2.328, 5.999, 18.406], [5.475, 7.094, 22.724], [7.268, 4.754, 18.49], [3.726, 0.686, 22.292], [8.928, 2.144, 17.633], [7.284, 10.073, 18.572], [10.387, 6.741, 14.201], [1.975, 8.525, 21.189], [8.976, 3.278, 21.209], [8.974, 4.652, 22.678], [1.976, 1.838, 22.728], [9.887, 0.042, 15.239], [5.476, 8.524, 21.189], [8.66, 7.678, 17.066], [0.061, 3.741, 15.217], [0.081, 9.804, 18.557], [3.844, 4.714, 18.646], [2.104, 2.195, 17.365], [5.484, 7.234, 16.489], [7.224, 5.944, 22.303], [3.725, 5.945, 22.303], [5.255, 9.353, 19.006], [8.974, 7.093, 22.724], [5.474, 9.899, 22.656], [8.76, 6.034, 18.214], [1.973, 4.652, 22.678], [5.476, 3.276, 21.21], [3.715, 8.422, 17.146], [6.804, 8.618, 17.168], [2.137, 9.109, 19.0], [0.225, 5.944, 22.302], [7.239, 6.465, 16.037], [3.723, 4.684, 20.724], [0.226, 0.688, 22.292], [8.791, 3.48, 19.122], [6.913, 1.254, 17.616], [3.7, 9.46, 13.413], [0.224, 4.686, 20.722], [5.475, 4.652, 22.677], [7.226, 4.686, 20.723], [0.301, 8.08, 17.389], [0.226, 2.163, 20.913], [8.978, 9.897, 22.657], [1.974, 7.094, 22.722], [0.777, 0.666, 17.21], [3.725, 7.408, 20.907], [0.224, 7.407, 20.905], [8.976, 8.523, 21.189], [9.634, 8.188, 12.768], [8.847, 8.654, 19.042], [1.977, 3.276, 21.209], [8.976, 1.836, 22.731], [7.225, 7.407, 20.906], [7.227, 2.162, 20.914], [6.836, 0.89, 11.704], [0.743, 5.757, 15.793], [1.982, 7.118, 16.865], [5.478, 1.837, 22.731], [1.976, 9.899, 22.657], [0.233, 3.282, 17.255], [8.589, 0.158, 13.73], [3.72, 9.933, 20.704], [4.361, 4.161, 14.163], [10.361, 4.842, 18.781], [4.912, 4.779, 12.292], [1.221, 10.332, 14.379], [6.624, 4.72, 10.053], [9.258, 5.063, 14.314], [9.105, 0.743, 19.062], [8.21, 4.446, 11.997], [1.618, 8.888, 12.176], [3.381, 8.041, 11.201], [6.678, 2.202, 15.934], [7.689, 4.864, 15.358], [4.995, 2.588, 13.402], [5.094, 7.499, 14.423], [5.142, 1.903, 18.134], [3.244, 2.616, 10.957], [3.621, 6.323, 13.984], [8.166, 8.741, 13.774]]}, "structure_after_r2SCAN": {"cell_angstrom": [10.5, 10.5, 28.0], "elements": "Si O O O O Si O Si O O O O O O O O Si O O O O Si Si O Si Si Si Si O O O O O O O O O Si O O O Si Si O O O Si O Si Si Si Si O O Si O O O O O O O Si Si O O Si Si O Si O O O O O O O Hf O O O O O O Hf Hf Hf Hf Hf Hf Hf O O Hf Hf Hf Hf Hf Hf Hf Hf Hf Hf O O O O O Hf O O O Hf O O Hf O O O O O O O O O O O O O Hf O O Hf O O O O O Hf O O O O O O Li Li O Li O O Li O Li Li Li Li O Li Li Li Li", "tags": "000001100110010111111111100010001000000110111110011101001001010011111110221112121112121112222121111112212212211121221112221222122211222211122112111111111111111111", "positions_angstrom": [[9.438, 1.567, 7.405], [3.667, 6.087, 7.564], [10.252, 8.343, 5.784], [7.912, 2.169, 7.558], [0.241, 3.894, 8.686], [-0.026, 9.023, 11.641], [9.31, 2.373, 15.489], [0.986, 3.529, 7.312], [6.335, 0.138, 7.319], [4.973, 3.032, 11.338], [5.355, 8.401, 11.662], [3.45, 8.221, 9.087], [4.907, 9.695, 5.427], [1.143, 2.078, 10.919], [9.073, 8.654, 8.284], [0.2, 3.084, 13.33], [2.017, 5.764, 11.642], [6.361, 2.05, 14.106], [1.421, 5.878, 10.088], [3.435, 6.16, 15.892], [3.411, 6.469, 11.93], [6.273, 7.228, 10.93], [7.055, 0.906, 13.27], [2.134, 4.119, 11.802], [0.008, 5.155, 9.675], [6.342, 1.71, 7.674], [2.511, 9.424, 8.497], [1.383, 8.343, 5.988], [9.373, 8.57, 15.118], [2.467, 2.821, 7.435], [5.47, 8.047, 7.368], [5.261, 2.635, 6.858], [7.357, 3.574, 10.528], [9.355, 0.16, 6.624], [1.267, 4.969, 6.638], [10.402, 2.577, 6.549], [9.43, 6.233, 9.024], [3.481, 10.419, 5.839], [10.253, 1.352, 8.799], [1.822, 10.374, 9.604], [5.41, 6.639, 9.603], [2.72, 5.62, 6.318], [3.497, 4.559, 15.495], [10.076, 4.346, 11.061], [5.912, 1.75, 9.232], [6.503, 5.965, 11.854], [0.664, 3.361, 11.86], [7.583, 8.795, 6.039], [6.082, 9.27, 6.504], [5.084, 8.963, 13.221], [3.571, 10.046, 18.327], [9.075, 7.708, 9.546], [2.229, 6.995, 5.554], [10.097, 10.512, 11.097], [9.071, 9.065, 6.695], [2.196, 9.582, 5.269], [1.865, 8.168, 14.581], [1.453, 8.596, 7.594], [3.56, 4.339, 5.651], [7.663, 7.837, 10.326], [3.37, 10.364, 7.479], [10.416, 8.109, 10.325], [4.518, 7.212, 8.376], [3.714, 2.834, 6.338], [8.863, 10.389, 16.823], [0.932, 6.226, 12.715], [2.068, 9.484, 13.646], [6.338, 2.369, 10.707], [3.914, 3.781, 16.896], [0.546, 0.819, 10.082], [6.334, 9.908, 13.557], [3.457, 1.497, 5.408], [0.108, 10.447, 20.615], [3.612, 2.673, 20.823], [7.412, 4.126, 16.754], [2.047, 3.727, 15.375], [2.208, 3.693, 18.914], [7.111, 1.2, 22.203], [5.407, 4.0, 19.046], [7.107, 10.446, 20.616], [3.412, 1.102, 17.791], [5.334, 6.389, 17.968], [2.228, 6.471, 18.357], [5.359, 7.607, 22.634], [7.134, 5.225, 18.431], [3.61, 1.199, 22.202], [8.724, 2.636, 17.53], [7.164, 10.519, 18.478], [10.299, 7.035, 14.166], [1.859, 9.038, 21.099], [8.86, 3.791, 21.119], [8.858, 5.165, 22.588], [1.86, 2.35, 22.639], [9.887, 0.446, 15.216], [5.36, 9.037, 21.099], [8.571, 8.133, 16.973], [-0.017, 4.072, 15.146], [-0.027, 10.265, 18.468], [3.725, 5.165, 18.573], [2.006, 2.623, 17.296], [5.408, 7.664, 16.387], [7.108, 6.457, 22.213], [3.609, 6.458, 22.213], [5.134, 9.819, 18.908], [8.858, 7.606, 22.634], [5.358, 10.412, 22.566], [8.622, 6.508, 18.126], [1.857, 5.165, 22.588], [5.36, 3.789, 21.12], [3.62, 8.873, 17.027], [6.694, 9.041, 17.096], [2.047, 9.563, 18.885], [0.109, 6.456, 22.212], [7.155, 6.943, 15.871], [3.607, 5.197, 20.634], [0.11, 1.2, 22.202], [8.67, 3.966, 19.019], [6.77, 1.683, 17.505], [3.649, 9.76, 13.223], [0.108, 5.198, 20.632], [5.359, 5.165, 22.587], [7.11, 5.199, 20.633], [0.199, 8.52, 17.341], [0.11, 2.676, 20.823], [8.862, 10.41, 22.567], [1.858, 7.606, 22.632], [0.724, 1.028, 17.028], [3.609, 7.921, 20.817], [0.108, 7.92, 20.815], [8.86, 9.036, 21.099], [9.496, 8.346, 12.676], [8.743, 9.13, 18.955], [1.861, 3.789, 21.119], [8.86, 2.349, 22.641], [7.109, 7.92, 20.816], [7.111, 2.675, 20.824], [6.887, 1.141, 11.658], [0.646, 6.148, 15.78], [1.87, 7.569, 16.826], [5.362, 2.35, 22.641], [1.86, 10.412, 22.567], [0.126, 3.659, 17.167], [8.559, 0.461, 13.702], [3.604, 10.446, 20.614], [4.42, 4.41, 14.223], [10.237, 5.323, 18.696], [4.888, 5.516, 12.802], [1.183, 10.675, 14.229], [5.849, 4.686, 10.596], [9.18, 5.371, 14.263], [9.0, 1.216, 18.905], [8.135, 4.664, 11.78], [1.536, 9.052, 12.13], [3.338, 8.206, 11.178], [6.453, 2.652, 15.838], [7.568, 5.287, 15.259], [5.006, 2.946, 13.272], [4.947, 7.794, 14.304], [5.021, 2.359, 18.073], [3.228, 2.81, 10.958], [3.228, 6.913, 14.069], [8.154, 9.066, 13.747]]}, "run_times": ["melt and quench of 2 cells with the learned potential PET-MAD, 64 runs (162 atoms): 2,382 to 5,534 s each on 4 vCPUs (AMD EPYC, Intel Xeon).", "r²SCAN relaxation, 125 runs (162 atoms): 84 to 815 s each on 16 vCPUs (AMD EPYC, Intel Xeon).", "HSE06 single point, 4 runs (162 atoms): 413 to 590 s each on 16 vCPUs (AMD EPYC)."]}